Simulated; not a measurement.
{"formula": "TiSnO4", "space_group": "I-4m2", "property": "Pockels effect", "method": {"name": "r²SCAN perturbation theory for χ⁽²⁾, the Raman tensors, the Born charges and the vibrations at Γ, in a clamped cell at 0 K and at low optical frequency", "program": "The DFT code, with our own scripts for combining those by Veithen, Gonze and Ghosez's formula", "known_error": "In our tests on ten bulk crystals with gaps over 1.5 eV in r²SCAN, a main entry was typically 16% from the measured one and 0.6 to 1.3 times it, but three or four times off against films of AlN and GaN, and other entries were rougher."}, "notes": ["r is in Voigt's notation, with x, y and z along a, b and c. Symmetry gives the entries that aren't listed, and all change sign in the inverted crystal.", "Each largest value is over all polarisations of the light and directions of the field. The field's sense, which isn't given, is the one that makes r positive, and its parts' signs follow that.", "A field E changes the refractive index n by −n³rE/2.", "The values leave out spin–orbit coupling.", "The remaining notes are on the crystal's structure and ground state.", "The gap in r²SCAN is typically 20 to 30% too narrow, by our tests."], "values": {"largest_r_pm_per_V": 46.7, "largest_n3r_pm_per_V": 489, "largest_n3r_over_the_permittivity_along_the_field_pm_per_V": 9.73, "of_the_largest_r": {"light_polarised": "at θ = 45° from z and φ = 0° from x", "field": "at θ = 87° from z and φ = 0° from x", "electrons_part_pm_per_V": 1.62, "ions_part_pm_per_V": 45.1, "clamped_permittivity_along_the_field": 72.6, "vibrations_that_give_most": [{"frequency_cm-1": 100, "part_pm_per_V": 38.0, "kinetic_energy": "75% on Ti and 20% on Sn"}]}, "of_the_largest_n3r_over_the_permittivity": {"light_polarised": "at θ = 50° from z and φ = 0° from x", "field": "at θ = 24° from z and φ = 0° from x", "refractive_index": 2.193, "r_pm_per_V": 21.3, "electrons_part_pm_per_V": 1.43, "ions_part_pm_per_V": 19.9, "clamped_permittivity_along_the_field": 23.1, "vibrations_that_give_most": [{"frequency_cm-1": 100, "part_pm_per_V": 15.3, "kinetic_energy": "75% on Ti and 20% on Sn"}]}, "r_pm_per_V": {"r51": 46.6, "r13": 4.84}, "electrons_parts_pm_per_V": {"r51": 1.58, "r13": 1.5}, "ions_parts_pm_per_V": {"r51": 45.0, "r13": 3.34}, "refractive_indices_for_light_polarised": {"across c": 2.219, "along c": 2.158}}, "structure": {"cell": {"a": 3.853, "c": 10.197}, "sites": [["Ti", "2a", 0, 0, 0], ["Sn", "2c", 0, 0.5, 0.25], ["O", "4e", 0, 0, 0.1954], ["O", "4f", 0, 0.5, 0.0424]], "relaxed_in": "r²SCAN", "starting_structure": "a calculated one from the Alexandria database"}, "ground_state": {"method": "r²SCAN", "program": "dft", "energy_above_hull_meV_per_atom": 82, "magnetic_order": "none"}, "notes_on_the_results": {"notes": ["The electrons' response keeps r²SCAN's own gap, which is about 2.8 eV on its k-mesh, though a mesh can miss the band edges. The cell is clamped, as above its acoustic resonances, so the part that a piezoelectric strain adds is left out.", "The product n³r is largest for about the same light and field as r.", "The remaining notes are on the crystal's structure and ground state.", "Another structure of this formula, one from the Materials Project in space group Cmmm, lies 56 meV per atom below the crystal."]}, "run_times": {"this_property": ["r²SCAN DFPT Raman tensors and χ⁽²⁾ with their ground state (6 atoms, 4×4×4 k-mesh, 8×8×8 k-mesh for the density and further k-points of its own for the field's response): 22 s on 16 vCPUs (AMD EPYC).", "r²SCAN DFPT Γ-point phonons, permittivity and Born charges with their ground state (6 atoms, 147 k-points, further k-points of its own for the field's response): 30 s on 4 vCPUs (AMD EPYC).", "Together these used 7.9 vCPU-minutes."]}}